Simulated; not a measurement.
{"formula": "BaHfSb2", "space_group": "R-3m", "property": "electric field gradients and quadrupole couplings", "method": {"name": "r²SCAN+rVV10", "program": "dft", "known_error": "In our tests on 74 crystals, 83 quadrupole couplings of various elements lay typically 10% from the measured ones, and within 25% four times in five, though small ones can be far off."}, "notes": ["The gradients are for atoms at rest. Vzz is the tensor's principal value of largest size. A coupling is the size of eQVzz/h, for the isotope's tabulated quadrupole moment Q (Stone, IAEA, INDC(NDS)-0833, 2021).", "Spin–orbit coupling is left out, which can move the gradients at and beside Hf and Sb. In our tests it moved some heavy elements' by next to nothing, and Bi's in Bi₂Se₃ by over half."], "caution": "Some of these results are doubtful; see the notes after them.", "values": {"sites": {"Ba": {"Vzz_1e21_V_per_m2": -3.2, "asymmetry": 0.0, "isotope": "137Ba", "quadrupole_coupling_size_MHz": 18.3, "highest_NQR_line_MHz": 9.14}, "Hf": {"Vzz_1e21_V_per_m2": -4.75, "asymmetry": 0.0, "isotope": "177Hf", "quadrupole_coupling_size_MHz": 387, "highest_NQR_line_MHz": 83.0}, "Sb": {"Vzz_1e21_V_per_m2": -2.72, "asymmetry": 0.0, "Vzz_axis": "along c", "isotope": "121Sb", "quadrupole_coupling_size_MHz": 35.7, "highest_NQR_line_MHz": 10.7}}}, "structure": {"cell": {"a": 4.338, "c": 23.423}, "sites": [["Ba", "3a", 0, 0, 0], ["Hf", "3b", 0, 0, 0.5], ["Sb", "6c", 0, 0, 0.2333]], "relaxed_in": "r²SCAN+rVV10", "starting_structure": "a calculated one from the Alexandria database"}, "ground_state": {"method": "r²SCAN+rVV10", "program": "dft", "energy_above_hull_meV_per_atom": 8, "magnetic_order": "none"}, "notes_on_the_results": {"notes": ["By Löwdin's projections, Sb's p orbital along the axis of Vzz holds 1.28 electrons, and the two across it 1.28 each on average. These counts move charge from anions to cations, so they compare only between sites with like neighbours, and to about 0.03 electron. In our tests an imbalance of under 0.2 electron followed the gradient poorly.", "At Ba and Hf, a coarser mesh of k-points may change the gradient by up to a quarter, or by 0.04 × 10²¹ V/m² where it is small."]}, "run_times": {"this_property": ["r²SCAN+rVV10 single point with electric field gradients, 2 runs (4 atoms): 8 s (3,200 k-points) and 22 s (8,788 k-points) on 16 vCPUs (AMD EPYC).", "r²SCAN+rVV10 single point (4 atoms, 2,025 k-points): 27 s on 4 vCPUs (AMD EPYC).", "Together these used 9.8 vCPU-minutes."]}}